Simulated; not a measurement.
{"case": "Si in place of Ge at the interface of GeO₂ on Ge(001)", "method": "The results below are calculated by density functional theory, and not measured. Each follows the name of its functional. The learned potential PET-MAD relaxed 280 starting structures. From its lowest, r²SCAN in our DFT code (PAW, 500 eV, Gaussian smearing of 0.1 eV) relaxed 12 to 0.02 eV/Å on a shifted 3×3 k-mesh, and gave the listed sites' values on 5×5. The slab has a dipole correction. Its two ends are held, at the distance that PET-MAD's relaxation or else the clean cell gave, unless r²SCAN's stress across it was over 0.3 GPa and so reset that. HSE06, also in our DFT code, ran on the whole cell at r²SCAN's structures. Its value is its difference from r²SCAN on 2×2, added to r²SCAN's. Taking that on 2×2 with another shift instead moves the energies and shifts that are given by up to 0.01 eV. For the lower density, only each region's lowest site, and any undistorted rival of a distorted one, were relaxed again by r²SCAN in a wider cell, with spin where they had it and values on 3×3. The meshes leave a change of under about 0.03 eV between the densities unresolved. A site has spin only where a moment is given. Nothing has spin–orbit coupling.", "check_against_measurements": "This method failed its check against measurements: at Si/SiO₂, r²SCAN missed six segregation energies from silicon's interior by 0.46 eV (root mean square), binding all five donors and acceptors 0.4 to 0.5 eV too weakly, and HSE06 did no better. Four energies that involve the oxide's interior put the dopant 2.5 to 4.6 eV too high there, and five potential steps missed measured changes in the band offset, mostly at unknown densities of dopant, by 1.06 eV, against 0.64 eV for guessing no change. No measurement tested the offsets themselves, which site is lowest, or any interface but SiO₂ on Si and on SiC.", "numerical_checks": "In 13 cases at insulators, r²SCAN single points in VASP came within 0.06 eV of our DFT code's for one segregation energy each and any shift, and a finer k-mesh moved those by up to 0.03 eV. A longer search found one lower site for that energy, of N by 0.18 eV, and a form of Se in Si that only a dense sheet can take.", "limits": "This is one ordered interface at 0 K, with one dopant atom in each cell. It has no steps, dislocations, vacancies, clusters or second phases, which can dominate a real sample, and nothing tests whether so much of the dopant would dissolve.", "interface": "Calculated figures here are r²SCAN's, unless another method is named. The slab has 30 Å of Ge(001), at r²SCAN's lattice constant (a = 5.676 Å), under 17 Å of GeO₂. The oxide is one small network of GeO₄ tetrahedra, of about 3.6 g/cm³ on average, which stands in for the glass but repeats with the cell. The middle of its widest cage is about 2.9 Å from the nearest atom. No bond dangles, and hydrogen closes both outer faces. The cell has four Ge atoms that bond both to O and to the semiconductor, with which they are counted. They lie in one plane, and each has two O neighbours. Two O atoms each bridge two of them. It is from 96 networks that were annealed by switching bonds under a model of springs. Of the denser ones, the learned potential PET-MAD picked and annealed four of low energy, and r²SCAN's energies chose among those. A real interface has many local structures, and this is only one. It was relaxed in r²SCAN with its top free, and its outer atoms at both ends are held from then on. Two dozen coolings of 3 ps with PET-MAD, which began at 700 to 1900 K, all returned to it.", "definitions": "The segregation energy is that of the cell with Si on the lowest site found at the interface, less that with it on the lowest found in one side's interior, both in place of Ge. It is negative where the dopant prefers the interface, which reaches from about 3.6 Å under the boundary to 3.5 Å over it. The boundary is the height at which Ge, below, meets GeO₂. The energies in sites count from that lowest site at the interface. Every cell is neutral and has one dopant, so in an interior too the dopants form a sheet. Its carriers can pass to the other side, 1 to 2 nm away, so that reference isn't a bulk crystal's at a set Fermi level. The shift, or potential step, is the rise that the dopant gives to the bands of GeO₂ against those of Ge, from the electrostatic potential at each side's deep atoms. Si was also tried in place of O or as an interstitial, with DFT only where the potential put that near the lowest. Sites that replace different atoms are compared at the chemical potentials that the crystals Ge and GeO₂ set, which is the oxygen-poor limit, with silica or germania in the quartz form.", "dopant_density_in_1e14_per_cm2": 1.55, "segregation_energy_eV": {"from the interior of Ge": {"r2SCAN": -3.83, "HSE06": -3.79}, "from the interior of GeO₂": {"r2SCAN": null, "HSE06": null}}, "potential_step_eV": {"r2SCAN": -0.02, "HSE06": -0.02}, "lowest_site_at_the_interface": {"relaxed_in": "r2SCAN", "place": "the interface", "sort": "in place of Ge", "height_over_the_boundary_A": 2.5, "neighbours": "4 O at 1.61 to 1.63 Å", "replaces_atom": 105}, "partition_energy_eV": {"inside GeO₂ less inside Ge": {"r2SCAN": null, "HSE06": null}}, "at_a_lower_density_in_r2SCAN": {"dopant_density_in_1e14_per_cm2": 0.78, "segregation_energy_eV": {"from the interior of Ge": -3.84, "from the interior of GeO₂": null}, "potential_step_eV": 0.0, "neighbours_at_the_interface": "4 O at 1.61 to 1.63 Å"}, "sites": [{"relaxed_in": "r2SCAN", "place": "the interior of Ge", "sort": "in place of Ge", "height_over_the_boundary_A": -13.3, "neighbours": "4 Ge at 2.42 Å", "replaces_atom": 37, "counts_as_the_interface": false, "energy_eV": {"r2SCAN": 3.83, "HSE06": 3.79}}, {"relaxed_in": "r2SCAN", "place": "the sixth atomic layer of Ge", "sort": "in place of Ge", "height_over_the_boundary_A": -7.6, "neighbours": "4 Ge at 2.41 to 2.42 Å", "replaces_atom": 22, "counts_as_the_interface": false, "energy_eV": {"r2SCAN": 3.83}}, {"relaxed_in": "r2SCAN", "place": "the third atomic layer of Ge", "sort": "in place of Ge", "height_over_the_boundary_A": -3.4, "neighbours": "4 Ge at 2.39 to 2.43 Å", "replaces_atom": 11, "counts_as_the_interface": true, "energy_eV": {"r2SCAN": 3.82}, "potential_step_eV": {"r2SCAN": 0.0}}, {"relaxed_in": "r2SCAN", "place": "the first atomic layer of Ge", "sort": "in place of Ge", "height_over_the_boundary_A": -0.5, "neighbours": "2 O at 1.62 Å and 2 Ge at 2.39 to 2.43 Å", "replaces_atom": 1, "counts_as_the_interface": true, "energy_eV": {"r2SCAN": 2.0}, "potential_step_eV": {"r2SCAN": -0.29}}, {"relaxed_in": "r2SCAN", "place": "the interface", "sort": "in place of Ge", "height_over_the_boundary_A": 2.4, "neighbours": "4 O at 1.62 to 1.63 Å", "replaces_atom": 114, "counts_as_the_interface": true, "energy_eV": {"r2SCAN": 0.09}, "potential_step_eV": {"r2SCAN": 0.02}}, {"relaxed_in": "r2SCAN", "place": "the interface", "sort": "in place of Ge", "height_over_the_boundary_A": 2.5, "neighbours": "4 O at 1.61 to 1.63 Å", "replaces_atom": 105, "counts_as_the_interface": true, "energy_eV": {"r2SCAN": 0.0, "HSE06": 0.0}, "potential_step_eV": {"r2SCAN": -0.02, "HSE06": -0.02}}, {"relaxed_in": "r2SCAN", "place": "the interface", "sort": "in place of Ge", "height_over_the_boundary_A": 2.6, "neighbours": "4 O at 1.61 to 1.63 Å", "replaces_atom": 103, "counts_as_the_interface": true, "energy_eV": {"r2SCAN": 0.08, "HSE06": 0.09}, "potential_step_eV": {"r2SCAN": -0.02, "HSE06": -0.02}}, {"relaxed_in": "r2SCAN", "place": "the interface", "sort": "in place of Ge", "height_over_the_boundary_A": 2.6, "neighbours": "4 O at 1.62 to 1.63 Å", "replaces_atom": 106, "counts_as_the_interface": true, "energy_eV": {"r2SCAN": 0.08}, "potential_step_eV": {"r2SCAN": 0.04}}, {"relaxed_in": "r2SCAN", "place": "the interior of GeO₂", "sort": "in place of Ge", "height_over_the_boundary_A": 6.8, "neighbours": "4 O at 1.61 to 1.63 Å", "replaces_atom": 99, "counts_as_the_interface": false, "energy_eV": {"r2SCAN": 0.03, "HSE06": 0.05}}, {"relaxed_in": "r2SCAN", "place": "the interior of GeO₂", "sort": "in place of Ge", "height_over_the_boundary_A": 8.7, "neighbours": "4 O at 1.62 to 1.63 Å", "replaces_atom": 111, "counts_as_the_interface": false, "energy_eV": {"r2SCAN": 0.05}}], "change_in_an_electrons_potential_energy": {"about": "In r²SCAN, with the dopant on that lowest site: the median over the other atoms in slices of 4 Å, against the deep atoms of Ge.", "height_over_the_boundary_A": [-30, -26, -22, -18, -14, -10, -6, -2, 2, 6, 10, 14, 16], "eV": [0.0, 0.0, 0.0, 0.0, 0.0, 0.0, 0.0, 0.0, 0.0, -0.01, -0.02, -0.02, -0.02]}, "why_null": ["For r²SCAN's segregation energy from GeO₂, HSE06's segregation energy from GeO₂, r²SCAN's partition energy, HSE06's partition energy and the lower density's energy from GeO₂: such values for the interior of SiO₂ missed measurements by 2.5 eV or more, so the calculated energies in the oxide are given only in sites."], "structures": {"about": "Cartesian positions in Å, both relaxed in r²SCAN. The doped one has the lowest site at the interface, and began from PET-MAD's relaxed structure. Atoms count from 1.", "cell": [[8.0271, 0.0, 0.0], [0.0, 8.0271, 0.0], [0.0, 0.0, 61.9253]], "boundary_z": 37.73, "held_atoms": [81, 82, 83, 84, 85, 86, 87, 88, 89, 90, 91, 92, 93, 94, 95, 96, 104, 108, 113, 118, 119, 120, 121, 123, 129, 133, 139, 144], "clean": ["Ge 3.876 1.667 37.142", "Ge 4.126 6.406 37.097", "Ge 8.001 2.285 37.131", "Ge 0.034 5.613 37.296", "Ge 5.948 2.057 35.851", "Ge 6.129 6.059 35.801", "Ge 1.938 1.941 35.719", "Ge 2.028 5.996 35.889", "Ge 5.991 4.042 34.399", "Ge 6.077 0.048 34.403", "Ge 1.945 7.948 34.366", "Ge 2.034 4.014 34.407", "Ge 4.010 4.025 32.954", "Ge 4.020 8.002 33.017", "Ge 8.015 0.002 32.912", "Ge 0.000 4.018 33.002", "Ge 4.016 1.987 31.580", "Ge 4.012 6.030 31.547", "Ge 0.015 2.031 31.545", "Ge 8.003 6.001 31.542", "Ge 6.019 2.004 30.143", "Ge 6.008 6.009 30.115", "Ge 2.022 2.011 30.133", "Ge 1.997 6.024 30.135", "Ge 6.009 4.001 28.705", "Ge 6.021 8.028 28.713", "Ge 2.003 0.003 28.713", "Ge 2.014 4.017 28.712", "Ge 4.010 4.012 27.280", "Ge 4.012 0.000 27.293", "Ge -0.001 0.002 27.289", "Ge 0.000 4.008 27.296", "Ge 4.009 2.003 25.865", "Ge 4.014 6.023 25.867", "Ge -0.001 2.007 25.868", "Ge -0.001 6.017 25.874", "Ge 6.018 2.006 24.447", "Ge 6.022 6.020 24.448", "Ge 2.004 2.004 24.444", "Ge 2.005 6.019 24.449", "Ge 6.019 4.013 23.027", "Ge 6.021 8.027 23.026", "Ge 2.004 8.024 23.025", "Ge 2.006 4.013 23.026", "Ge 4.013 4.013 21.605", "Ge 4.013 8.025 21.606", "Ge -0.001 8.026 21.603", "Ge -0.001 4.013 21.605", "Ge 4.013 2.006 20.185", "Ge 4.013 6.020 20.183", "Ge -0.001 2.007 20.183", "Ge 8.026 6.019 20.183", "Ge 6.019 2.006 18.763", "Ge 6.019 6.019 18.762", "Ge 2.006 2.006 18.763", "Ge 2.006 6.020 18.762", "Ge 6.019 4.013 17.341", "Ge 6.020 8.027 17.341", "Ge 2.006 8.027 17.341", "Ge 2.006 4.013 17.341", "Ge 4.013 4.013 15.920", "Ge 4.013 8.027 15.920", "Ge -0.001 8.027 15.920", "Ge -0.001 4.013 15.921", "Ge 4.013 2.006 14.499", "Ge 4.013 6.020 14.500", "Ge 0.000 2.006 14.500", "Ge 0.000 6.020 14.500", "Ge 6.020 2.007 13.079", "Ge 6.020 6.020 13.079", "Ge 2.006 2.006 13.079", "Ge 2.006 6.020 13.079", "Ge 6.020 4.013 11.660", "Ge 6.020 8.027 11.660", "Ge 2.006 8.027 11.660", "Ge 2.006 4.013 11.660", "Ge 4.013 4.014 10.243", "Ge 4.013 8.027 10.243", "Ge 0.000 8.027 10.243", "Ge 0.000 4.014 10.243", "Ge 4.014 2.007 8.832", "Ge 4.014 6.020 8.832", "Ge 0.000 2.007 8.832", "Ge 0.000 6.020 8.832", "Ge 6.020 2.007 7.413", "Ge 6.020 6.020 7.413", "Ge 2.007 2.007 7.413", "Ge 2.007 6.020 7.413", "H 6.020 0.818 6.450", "H 6.020 3.196 6.450", "H 6.020 7.209 6.450", "H 6.020 4.831 6.450", "H 2.007 3.196 6.450", "H 2.007 0.818 6.450", "H 2.007 4.831 6.450", "H 2.007 7.209 6.450", "Ge 7.609 3.273 45.441", "Ge 7.651 6.849 49.259", "Ge 2.911 5.991 44.554", "Ge 0.466 4.006 48.285", "Ge 5.401 6.855 42.627", "Ge 3.297 4.952 49.838", "Ge 0.066 1.557 40.269", "Ge 3.054 3.064 53.913", "Ge 3.123 2.683 40.228", "Ge 0.782 6.549 40.362", "Ge 4.555 3.176 44.752", "Ge 0.367 4.806 53.987", "Ge 4.250 2.291 51.121", "Ge 4.688 7.816 49.187", "Ge 3.561 0.571 46.463", "Ge 5.453 1.869 42.007", "Ge 6.067 2.461 53.647", "Ge 3.937 5.746 40.140", "Ge 0.491 1.130 47.338", "Ge 0.096 5.277 43.200", "Ge 1.565 6.677 51.797", "H 2.090 7.804 52.651", "H 7.842 5.519 55.205", "H 6.179 1.213 54.505", "H 2.640 1.928 54.836", "O 0.214 0.012 41.078", "O 2.084 4.485 54.239", "O 0.081 3.915 37.808", "O 5.901 0.467 42.928", "O 3.892 6.291 48.899", "O 3.800 0.832 50.270", "O 2.076 4.175 48.887", "O 4.747 3.518 54.183", "O 7.968 1.583 45.735", "O 0.983 7.268 50.255", "O 1.238 6.215 44.125", "O 2.914 2.523 52.240", "O 0.085 3.632 43.806", "O 3.264 4.327 44.952", "O 0.445 5.264 41.492", "O 4.891 0.520 47.606", "O 5.910 3.576 45.775", "O 7.617 3.261 53.725", "O 7.942 7.558 47.687", "O 6.222 7.536 49.966", "O 5.136 3.178 43.106", "O 3.247 6.970 45.942", "O 0.230 5.807 52.554", "O 3.607 4.218 40.905", "O 7.422 5.123 49.091", "O 5.304 6.522 40.910", "O 7.964 2.341 48.502", "O 3.911 1.587 45.096", "O 7.930 6.376 38.868", "O 4.044 0.023 37.779", "O 3.775 6.534 43.144", "O 2.827 5.510 51.426", "O 2.232 1.192 47.402", "O 4.482 3.691 50.098", "O 4.445 5.407 38.508", "O 6.523 5.891 43.533", "O 0.478 4.294 46.552", "O 6.700 2.394 40.900", "O 3.469 2.679 38.524", "O 1.435 2.569 40.591", "O 7.966 1.238 38.552", "O 2.489 6.723 40.036", "O 4.019 1.459 41.088", "O 5.752 2.023 51.978"], "doped": ["Ge 3.871 1.672 37.173", "Ge 4.124 6.405 37.065", "Ge 8.004 2.293 37.142", "Ge 0.033 5.618 37.284", "Ge 5.943 2.069 35.870", "Ge 6.134 6.065 35.783", "Ge 1.943 1.954 35.732", "Ge 2.021 6.007 35.871", "Ge 5.991 4.042 34.396", "Ge 6.077 0.067 34.405", "Ge 1.947 7.968 34.365", "Ge 2.032 4.018 34.403", "Ge 4.010 4.030 32.951", "Ge 4.021 8.014 33.015", "Ge 8.015 0.020 32.912", "Ge 0.000 4.020 32.996", "Ge 4.016 1.995 31.573", "Ge 4.013 6.039 31.547", "Ge 0.015 2.039 31.534", "Ge 8.003 6.012 31.545", "Ge 6.018 2.012 30.135", "Ge 6.009 6.018 30.114", "Ge 2.023 2.019 30.124", "Ge 1.997 6.033 30.135", "Ge 6.009 4.011 28.700", "Ge 6.021 8.034 28.707", "Ge 2.003 0.008 28.707", "Ge 2.014 4.027 28.707", "Ge 4.010 4.021 27.273", "Ge 4.012 0.006 27.286", "Ge -0.002 0.008 27.282", "Ge 0.000 4.016 27.290", "Ge 4.009 2.010 25.859", "Ge 4.014 6.029 25.858", "Ge -0.001 2.014 25.861", "Ge -0.001 6.024 25.865", "Ge 6.018 2.012 24.439", "Ge 6.022 6.026 24.438", "Ge 2.004 2.010 24.436", "Ge 2.005 6.025 24.439", "Ge 6.019 4.019 23.016", "Ge 6.021 8.033 23.016", "Ge 2.004 8.030 23.015", "Ge 2.006 4.018 23.016", "Ge 4.012 4.018 21.594", "Ge 4.013 8.031 21.595", "Ge -0.002 8.031 21.592", "Ge -0.001 4.018 21.594", "Ge 4.013 2.010 20.172", "Ge 4.013 6.024 20.172", "Ge -0.001 2.011 20.171", "Ge 8.026 6.024 20.171", "Ge 6.019 2.010 18.749", "Ge 6.019 6.023 18.749", "Ge 2.006 2.010 18.749", "Ge 2.006 6.023 18.749", "Ge 6.019 4.016 17.327", "Ge 6.020 8.030 17.327", "Ge 2.006 8.030 17.327", "Ge 2.007 4.016 17.327", "Ge 4.013 4.016 15.905", "Ge 4.013 8.029 15.905", "Ge 0.000 8.029 15.905", "Ge 0.000 4.016 15.905", "Ge 4.013 2.009 14.483", "Ge 4.013 6.022 14.483", "Ge 0.000 2.009 14.483", "Ge 0.000 6.022 14.483", "Ge 6.020 2.008 13.062", "Ge 6.020 6.022 13.062", "Ge 2.007 2.008 13.062", "Ge 2.007 6.022 13.062", "Ge 6.020 4.015 11.642", "Ge 6.020 8.028 11.642", "Ge 2.007 8.028 11.641", "Ge 2.007 4.015 11.642", "Ge 4.014 4.014 10.224", "Ge 4.014 8.027 10.223", "Ge 0.000 8.027 10.223", "Ge 0.000 4.014 10.224", "Ge 4.014 2.007 8.811", "Ge 4.014 6.020 8.811", "Ge 0.000 2.007 8.811", "Ge 0.000 6.020 8.811", "Ge 6.020 2.007 7.392", "Ge 6.020 6.020 7.392", "Ge 2.007 2.007 7.392", "Ge 2.007 6.020 7.392", "H 6.020 0.818 6.430", "H 6.020 3.196 6.430", "H 6.020 7.209 6.430", "H 6.020 4.831 6.430", "H 2.007 3.196 6.430", "H 2.007 0.818 6.430", "H 2.007 4.831 6.430", "H 2.007 7.209 6.430", "Ge 7.597 3.272 45.428", "Ge 7.650 6.850 49.250", "Ge 2.902 5.978 44.523", "Ge 0.467 4.005 48.273", "Ge 5.382 6.829 42.574", "Ge 3.293 4.955 49.829", "Ge 0.141 1.540 40.280", "Ge 3.054 3.064 53.913", "Si 3.159 2.655 40.195", "Ge 0.786 6.523 40.345", "Ge 4.548 3.165 44.713", "Ge 0.367 4.806 53.987", "Ge 4.249 2.296 51.118", "Ge 4.683 7.822 49.170", "Ge 3.561 0.561 46.432", "Ge 5.481 1.885 41.952", "Ge 6.067 2.461 53.647", "Ge 3.922 5.673 40.088", "Ge 0.491 1.128 47.322", "Ge 0.087 5.266 43.176", "Ge 1.561 6.680 51.794", "H 2.090 7.804 52.651", "H 7.842 5.519 55.205", "H 6.179 1.213 54.505", "H 2.640 1.928 54.836", "O 0.233 -0.017 41.076", "O 2.084 4.485 54.239", "O 0.097 3.926 37.811", "O 5.862 0.449 42.849", "O 3.881 6.297 48.891", "O 3.801 0.843 50.253", "O 2.080 4.176 48.868", "O 4.747 3.518 54.183", "O 7.952 1.581 45.725", "O 0.974 7.276 50.256", "O 1.228 6.206 44.102", "O 2.914 2.523 52.240", "O 0.076 3.626 43.794", "O 3.252 4.311 44.917", "O 0.451 5.228 41.468", "O 4.886 0.513 47.583", "O 5.896 3.575 45.744", "O 7.617 3.261 53.725", "O 7.948 7.555 47.677", "O 6.216 7.538 49.948", "O 5.128 3.174 43.066", "O 3.253 6.959 45.907", "O 0.230 5.807 52.554", "O 3.555 4.121 40.775", "O 7.427 5.123 49.086", "O 5.291 6.428 40.872", "O 7.972 2.338 48.491", "O 3.916 1.573 45.062", "O 7.926 6.388 38.853", "O 4.049 0.011 37.766", "O 3.759 6.507 43.103", "O 2.819 5.510 51.416", "O 2.233 1.187 47.367", "O 4.480 3.698 50.096", "O 4.433 5.366 38.451", "O 6.517 5.894 43.496", "O 0.464 4.294 46.540", "O 6.818 2.415 40.953", "O 3.449 2.600 38.604", "O 1.602 2.426 40.542", "O 7.964 1.250 38.565", "O 2.493 6.677 40.015", "O 4.080 1.561 40.967", "O 5.749 2.024 51.977"]}, "run_times": ["r²SCAN relaxation in our DFT code, 14 runs (165 atoms): 364 to 782 s each on 16 vCPUs (AMD EPYC).", "search of the dopant's sites with the learned potential PET-MAD (165 atoms): 1,004 s on 16 vCPUs (AMD EPYC).", "r²SCAN single point in our DFT code, 21 runs (165 atoms): 85 to 714 s each on 16 vCPUs (AMD EPYC).", "HSE06 single point in our DFT code, 10 runs (165 atoms): 146 to 181 s each on 32 vCPUs (AMD EPYC).", "r²SCAN relaxation in our DFT code, 4 runs (330 atoms): 408 to 839 s each on 32 vCPUs (AMD EPYC).", "r²SCAN single point in our DFT code, 4 runs (330 atoms): 326 to 759 s each on 32 vCPUs (AMD EPYC).", "r²SCAN band edges of a bulk crystal in our DFT code, 2 runs (2 atoms): 4 to 6 s each on 16 vCPUs (AMD EPYC).", "HSE06 band edges of a bulk crystal in our DFT code (2 atoms): 6 s on 16 vCPUs (AMD EPYC)."]}